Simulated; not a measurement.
{"series": "The ions of HfCp(NH2)ₙ, in the gas", "what_changes": "the number of NH2 ligands, n", "about": "These values are gathered from the members' own records, and the series may have further members that aren't given here. A pair of members is compared in the methods that have both. The methods disagree on it if two put it in opposite orders, each by more than any stated margin, and it's otherwise too close to tell if one is within that margin. Signs are counted likewise. A percentage is null where the mean size is within the margin. Agreement between methods doesn't show that they're right.", "quantities": [{"quantity": "the vertical ionisation energy, in eV", "methods_and_checks": ["Single points in PySCF, in a triple-zeta basis with diffuse functions (quadruple zeta for CCSD(T)), on ωB97X-D3(BJ) structures, with a shared spin–orbit shift and, unless the value is vertical, zero-point energy. A member may never have been made. The check that follows covers only the members that are marked as within it. On 24 measured vertical ionisation energies of transition metals' compounds (d⁰ and d¹⁰ halides and oxides, metallocenes and two carbonyls), ωB97M-V is off by a mean of 0.22 eV (2.3%), which passes the limit of 5% that was set beforehand, as do its trends."], "members": [{"member": "HfCp", "note": "In ωB97M-V, HfCp⁺ at the neutral's structure is a mixture of spins (⟨S²⟩ is 0.57, against 0.00 for a pure singlet), and no energy is corrected for that. In the reference determinant of CCSD(T), HfCp is a mixture of spins (⟨S²⟩ is 0.97, against 0.75 for a pure doublet), which makes CCSD(T) and B2GP-PLYP-D3(BJ) less sure.", "ωB97M-V": 6.02, "PBE0-D3(BJ)": 5.97, "r²SCAN-D4": 5.97, "B2GP-PLYP-D3(BJ)": 5.98, "CCSD(T)": 6.2}, {"member": "HfCp(NH2)", "note": "In ωB97M-V, HfCp(NH2) is a mixture of spins (⟨S²⟩ is 0.29, against 0.00 for a pure singlet), and no energy is corrected for that.", "ωB97M-V": 6.29, "PBE0-D3(BJ)": 6.19, "r²SCAN-D4": 6.27, "B2GP-PLYP-D3(BJ)": 6.15, "CCSD(T)": 6.26}, {"member": "HfCp(NH2)2", "ωB97M-V": 5.75, "PBE0-D3(BJ)": 5.81, "r²SCAN-D4": 5.9, "B2GP-PLYP-D3(BJ)": 5.76, "CCSD(T)": 5.8}, {"member": "HfCp(NH2)3", "ωB97M-V": 8.6, "PBE0-D3(BJ)": 8.17, "r²SCAN-D4": 7.94, "B2GP-PLYP-D3(BJ)": 8.58}], "agreement": {"margin": 0.05, "all methods": {"on_each_member's_sign": {"agree": 4, "disagree": 0}, "on_each_pair's_order": {"agree": 6, "disagree": 0}}, "PBE0-D3(BJ) against ωB97M-V": {"on_each_member's_sign": {"agree": 4, "disagree": 0}, "on_each_pair's_order": {"agree": 6, "disagree": 0}, "mean_difference": -0.13, "mean_absolute_difference_as_percent_of_the_mean_size": 2.4, "mean_absolute_difference_in_changes_between_members_as_percent_of_their_mean_size": 17.2}, "r²SCAN-D4 against ωB97M-V": {"on_each_member's_sign": {"agree": 4, "disagree": 0}, "on_each_pair's_order": {"agree": 6, "disagree": 0}, "mean_difference": -0.145, "mean_absolute_difference_as_percent_of_the_mean_size": 3.3, "mean_absolute_difference_in_changes_between_members_as_percent_of_their_mean_size": 27.9}, "B2GP-PLYP-D3(BJ) against ωB97M-V": {"on_each_member's_sign": {"agree": 4, "disagree": 0}, "on_each_pair's_order": {"agree": 6, "disagree": 0}, "mean_difference": -0.0475, "mean_absolute_difference_as_percent_of_the_mean_size": 0.8, "mean_absolute_difference_in_changes_between_members_as_percent_of_their_mean_size": 5.3}, "CCSD(T) against ωB97M-V": {"on_each_member's_sign": {"agree": 3, "disagree": 0}, "on_each_pair's_order": {"agree": 3, "disagree": 0}, "mean_difference": 0.0667, "mean_absolute_difference_as_percent_of_the_mean_size": 1.4, "mean_absolute_difference_in_changes_between_members_as_percent_of_their_mean_size": 38.9}}}, {"quantity": "the adiabatic ionisation energy, in eV", "methods_and_checks": ["Single points in PySCF, in a triple-zeta basis with diffuse functions (quadruple zeta for CCSD(T)), on ωB97X-D3(BJ) structures, with a shared spin–orbit shift and, unless the value is vertical, zero-point energy. A member may never have been made. Each ion has the lowest form that any start reached. Other isomers weren't searched for, and may lie lower. The check that follows covers only the members that are marked as within it. On 23 measured adiabatic ionisation energies of transition metals' compounds (small oxides, carbonyls, Cp compounds and three monofluorides), ωB97M-V is off by a mean of 0.22 eV (2.9%), which passes the limit of 5% that was set beforehand, as do its trends."], "members": [{"member": "HfCp", "note": "The methods disagree on the spin of HfCp⁺: the triplet is lower in PBE0-D3(BJ) and r²SCAN-D4, by up to 0.08 eV. The relaxed HfCp⁺ is taken as the singlet in every method. In the reference determinant of CCSD(T), HfCp is a mixture of spins (⟨S²⟩ is 0.97, against 0.75 for a pure doublet), which makes CCSD(T) and B2GP-PLYP-D3(BJ) less sure. Its own record has more doubts.", "ωB97M-V": 5.97, "PBE0-D3(BJ)": 5.9, "r²SCAN-D4": 5.9, "B2GP-PLYP-D3(BJ)": 5.93, "CCSD(T)": 6.16}, {"member": "HfCp(NH2)", "note": "In ωB97M-V, HfCp(NH2) is a mixture of spins (⟨S²⟩ is 0.29, against 0.00 for a pure singlet), and no energy is corrected for that.", "ωB97M-V": 6.01, "PBE0-D3(BJ)": 5.84, "r²SCAN-D4": 5.84, "B2GP-PLYP-D3(BJ)": 5.89, "CCSD(T)": 6.02}, {"member": "HfCp(NH2)2", "ωB97M-V": 5.47, "PBE0-D3(BJ)": 5.52, "r²SCAN-D4": 5.59, "B2GP-PLYP-D3(BJ)": 5.5, "CCSD(T)": 5.56}, {"member": "HfCp(NH2)3", "ωB97M-V": 7.92, "PBE0-D3(BJ)": 7.63, "r²SCAN-D4": 7.54, "B2GP-PLYP-D3(BJ)": 7.85}], "agreement": {"margin": 0.05, "all methods": {"on_each_member's_sign": {"agree": 4, "disagree": 0}, "on_each_pair's_order": {"agree": 5, "disagree": 0, "too_close_to_tell": 1}}, "PBE0-D3(BJ) against ωB97M-V": {"on_each_member's_sign": {"agree": 4, "disagree": 0}, "on_each_pair's_order": {"agree": 5, "disagree": 0, "too_close_to_tell": 1}, "mean_difference": -0.12, "mean_absolute_difference_as_percent_of_the_mean_size": 2.3, "mean_absolute_difference_in_changes_between_members_as_percent_of_their_mean_size": 15.2}, "r²SCAN-D4 against ωB97M-V": {"on_each_member's_sign": {"agree": 4, "disagree": 0}, "on_each_pair's_order": {"agree": 5, "disagree": 0, "too_close_to_tell": 1}, "mean_difference": -0.125, "mean_absolute_difference_as_percent_of_the_mean_size": 2.9, "mean_absolute_difference_in_changes_between_members_as_percent_of_their_mean_size": 21.7}, "B2GP-PLYP-D3(BJ) against ωB97M-V": {"on_each_member's_sign": {"agree": 4, "disagree": 0}, "on_each_pair's_order": {"agree": 5, "disagree": 0, "too_close_to_tell": 1}, "mean_difference": -0.05, "mean_absolute_difference_as_percent_of_the_mean_size": 1.0, "mean_absolute_difference_in_changes_between_members_as_percent_of_their_mean_size": 6.5}, "CCSD(T) against ωB97M-V": {"on_each_member's_sign": {"agree": 3, "disagree": 0}, "on_each_pair's_order": {"agree": 2, "disagree": 0, "too_close_to_tell": 1}, "mean_difference": 0.0967, "mean_absolute_difference_as_percent_of_the_mean_size": 1.7, "mean_absolute_difference_in_changes_between_members_as_percent_of_their_mean_size": 33.3}}}, {"quantity": "the adiabatic electron affinity, in eV", "methods_and_checks": ["Single points in PySCF, in a triple-zeta basis with diffuse functions (quadruple zeta for CCSD(T)), on ωB97X-D3(BJ) structures, with a shared spin–orbit shift and, unless the value is vertical, zero-point energy. A member may never have been made. Each ion has the lowest form that any start reached. Other isomers weren't searched for, and may lie lower. The check that follows covers only the members that are marked as within it. On 36 measured adiabatic electron affinities of transition metals' compounds (mostly oxides and carbonyls, with only two halides), ωB97M-V is off by a mean of 0.20 eV (9.8%), which passes the limit of 12% that was set beforehand, as do its trends."], "members": [{"member": "HfCp", "note": "HfCp⁻ holds its electron so weakly that more diffuse functions might bind it markedly more. In the reference determinant of CCSD(T), HfCp is a mixture of spins (⟨S²⟩ is 0.97, against 0.75 for a pure doublet), which makes CCSD(T) and B2GP-PLYP-D3(BJ) less sure. Its own record has more doubts.", "ωB97M-V": 0.23, "PBE0-D3(BJ)": 0.49, "r²SCAN-D4": 0.54, "B2GP-PLYP-D3(BJ)": 0.29, "CCSD(T)": 0.39}, {"member": "HfCp(NH2)", "note": "In ωB97M-V, HfCp(NH2) is a mixture of spins (⟨S²⟩ is 0.29, against 0.00 for a pure singlet), and no energy is corrected for that. In the reference determinant of B2GP-PLYP-D3(BJ), HfCp(NH2)⁻ is a mixture of spins (⟨S²⟩ is 1.03, against 0.75 for a pure doublet), which makes B2GP-PLYP-D3(BJ) less sure.", "ωB97M-V": 0.21, "PBE0-D3(BJ)": 0.3, "r²SCAN-D4": 0.35, "B2GP-PLYP-D3(BJ)": 0.27, "CCSD(T)": 0.42}, {"member": "HfCp(NH2)2", "note": "The lowest form found of HfCp(NH2)2⁻ doesn't hold its electron in ωB97M-V."}, {"member": "HfCp(NH2)3", "note": "In ωB97M-V the anion lies above the neutral and a free electron, so it's at best metastable.", "ωB97M-V": -0.84, "PBE0-D3(BJ)": -0.79, "r²SCAN-D4": -0.71, "B2GP-PLYP-D3(BJ)": -0.8}], "agreement": {"margin": 0.05, "all methods": {"on_each_member's_sign": {"agree": 3, "disagree": 0}, "on_each_pair's_order": {"agree": 2, "disagree": 0, "too_close_to_tell": 1}}, "PBE0-D3(BJ) against ωB97M-V": {"on_each_member's_sign": {"agree": 3, "disagree": 0}, "on_each_pair's_order": {"agree": 2, "disagree": 0, "too_close_to_tell": 1}, "mean_difference": 0.133, "mean_absolute_difference_as_percent_of_the_mean_size": 31.2, "mean_absolute_difference_in_changes_between_members_as_percent_of_their_mean_size": 19.6}, "r²SCAN-D4 against ωB97M-V": {"on_each_member's_sign": {"agree": 3, "disagree": 0}, "on_each_pair's_order": {"agree": 2, "disagree": 0, "too_close_to_tell": 1}, "mean_difference": 0.193, "mean_absolute_difference_as_percent_of_the_mean_size": 45.3, "mean_absolute_difference_in_changes_between_members_as_percent_of_their_mean_size": 16.8}, "B2GP-PLYP-D3(BJ) against ωB97M-V": {"on_each_member's_sign": {"agree": 3, "disagree": 0}, "on_each_pair's_order": {"agree": 2, "disagree": 0, "too_close_to_tell": 1}, "mean_difference": 0.0533, "mean_absolute_difference_as_percent_of_the_mean_size": 12.5, "mean_absolute_difference_in_changes_between_members_as_percent_of_their_mean_size": 1.9}, "CCSD(T) against ωB97M-V": {"on_each_member's_sign": {"agree": 2, "disagree": 0}, "on_each_pair's_order": {"agree": 0, "disagree": 0, "too_close_to_tell": 1}, "mean_difference": 0.185, "mean_absolute_difference_as_percent_of_the_mean_size": 84.1, "mean_absolute_difference_in_changes_between_members_as_percent_of_their_mean_size": null}}}, {"quantity": "the peak of the total cross section for ionisation by electrons, in Å²", "methods_and_checks": ["The binary-encounter-Bethe (BEB) model, on PySCF's Hartree–Fock orbitals with its threshold moved to DFT's ionisation energy, or on G₀W₀'s levels from ωB97X-D3(BJ). Both have core potentials beyond Ne. On 1 measured peak cross section of a transition metal's compound, BEB on Hartree–Fock's levels is off by 0.30 Å² (2.0%), but that is too few to judge."], "members": [{"member": "HfCp", "note": "In the reference determinant of CCSD(T), HfCp is a mixture of spins (⟨S²⟩ is 0.97, against 0.75 for a pure doublet), which makes CCSD(T) and B2GP-PLYP-D3(BJ) less sure.", "BEB on Hartree–Fock's levels": 17.2, "BEB on G₀W₀'s levels": 18.9}, {"member": "HfCp(NH2)", "note": "In ωB97M-V, HfCp(NH2) is a mixture of spins (⟨S²⟩ is 0.29, against 0.00 for a pure singlet), and no energy is corrected for that.", "BEB on Hartree–Fock's levels": 19.2, "BEB on G₀W₀'s levels": 21.5}, {"member": "HfCp(NH2)2", "BEB on Hartree–Fock's levels": 21.0, "BEB on G₀W₀'s levels": 23.9}, {"member": "HfCp(NH2)3", "BEB on Hartree–Fock's levels": 22.6, "BEB on G₀W₀'s levels": 26.1}], "agreement": {"BEB on G₀W₀'s levels against BEB on Hartree–Fock's levels": {"on_each_member's_sign": {"agree": 4, "disagree": 0}, "on_each_pair's_order": {"agree": 6, "disagree": 0}, "mean_difference": 2.6, "mean_absolute_difference_as_percent_of_the_mean_size": 13.0, "mean_absolute_difference_in_changes_between_members_as_percent_of_their_mean_size": 33.3}}}, {"quantity": "the mean static electronic polarisability, in Å³", "methods_and_checks": ["ωB97M-V without its VV10 term, in PySCF, with all electrons in x2c-TZVPPall and diffuse functions. The polarisability is the electronic part alone, from the dipole in small static fields. The check that follows covers only the members that are marked as within it. On 16 measured polarisabilities (of hydrides, halides, three metallocenes and OsO4), ωB97M-V is off by a mean of 0.31 Å³ (3.6%), which passes the limit of 6% that was set beforehand, as do its trends."], "members": [{"member": "HfCp", "note": "In the reference determinant of CCSD(T), HfCp is a mixture of spins (⟨S²⟩ is 0.97, against 0.75 for a pure doublet), which makes CCSD(T) and B2GP-PLYP-D3(BJ) less sure.", "ωB97M-V": 20.7}, {"member": "HfCp(NH2)", "note": "In ωB97M-V, HfCp(NH2) is a mixture of spins (⟨S²⟩ is 0.29, against 0.00 for a pure singlet), and no energy is corrected for that.", "ωB97M-V": 18.3}, {"member": "HfCp(NH2)2", "ωB97M-V": 17.7}, {"member": "HfCp(NH2)3", "ωB97M-V": 17.7}]}]}